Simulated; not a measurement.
{"formula": "BaSrInWO6", "space_group": "C2/c", "property": "effective masses", "method": {"name": "r²SCAN+U without spin–orbit coupling or phonons, as the bare bands' conductivity masses, averaged over each edge's carriers at 300 K", "program": "The DFT code and BoltzTraP2 26.3.1"}, "notes": ["A carrier's mass is the harmonic mean over directions.", "The distance to the next band is the least at one k-point, among the states within 0.1 eV of the edge.", "Spin–orbit coupling on its heavy atoms can change the masses markedly.", "The moments are held in their order, which a real crystal may have lost at 300 K. Another order, even of nearly the same energy, can halve or double a heavy mass.", "Values are capped at 50 mₑ. A heavier mass is only rough, and the interpolation's noise can make it far too light.", "These masses can depend strongly on the U, and with the same U two codes differed by a quarter in one of our tests. Real carriers in such a crystal may hop as small polarons, which are left out.", "Coordinates of k are in the reciprocal axes of the conventional cell.", "The remaining notes are on the crystal's structure and ground state.", "The gap in r²SCAN+U may be too narrow, but a U on Mo or W can also open a gap in a crystal that is really a metal.", "The magnetic orders were compared without spin–orbit coupling, which is strong on W, and can change which is lowest.", "r²SCAN+U can choose the wrong magnetic order, or give one to a crystal that really has none.", "A U can give moments to a compound with one d electron that really has none, as it does the metal SrVO₃, and VO₂, whose ions really pair."], "caution": "Some of these results are doubtful; see the notes after them.", "values": {"electron_mass_mₑ": 3.1, "electron_masses_by_direction_mₑ": {"along a": 1.9, "along b": 2.4, "along c": "over 50"}, "electron_density_of_states_mass_mₑ": 4.0, "effective_density_of_conduction_states_at_300_K_per_cm3": 2e+20, "conduction_bottom_at": "Γ", "distance_to_the_next_conduction_band_of_its_spin_eV": 0.12, "hole_mass_mₑ": 7.7, "hole_masses_by_direction_mₑ": {"at 3° from the normal to the bc plane": 4.3, "along b": 11, "at 3° from c": 15}, "hole_density_of_states_mass_mₑ": 6.9, "effective_density_of_valence_states_at_300_K_per_cm3": 4.6e+20, "valence_top_at": "zone-boundary point k = (0, 0, 0.5)", "distance_to_the_next_valence_band_of_its_spin_eV": 2.19}, "structure": {"cell": {"a": 8.242, "b": 8.125, "c": 8.25, "beta": 90.02}, "sites": [["Ba", "4e", 0, 0.5062, 0.25], ["Sr", "4e", 0, 0.0084, 0.25], ["In", "4c", 0.25, 0.25, 0], ["W", "4d", 0.25, 0.25, 0.5], ["O", "8f", 0.008, 0.2249, 0.5339], ["O", "8f", 0.2151, 0.2422, 0.2578], ["O", "8f", 0.2324, 0.4841, 0.4989]], "relaxed_in": "r²SCAN+U (U = 3 eV on W)", "starting_structure": "a calculated one from the Alexandria database"}, "ground_state": {"method": "r²SCAN+U", "program": "dft", "energy_above_hull_meV_per_atom": 41, "magnetic_order": "antiferromagnetic"}, "notes_on_the_results": {"notes": ["Electrons, whose edge lies at Γ: 1.91 mₑ along a, 2.36 along b and 80 along c, with a harmonic mean of 3.12. Their density-of-states mass, with all bands and valleys, is 3.98 mₑ. At the edge's own wavevector, the next band of its spin lies 0.23 eV higher. Among the states within 0.1 eV of the edge, that vertical distance falls to about 0.12 eV.", "The remaining notes are on the crystal's structure and ground state.", "The crystal's relaxation began in space group P-1 with 20 atoms in the primitive cell, and ended within 0.03 Å of the higher symmetry of space group C2/c."], "on_the_method": {"known_error": "We have no test on magnets or on bands as narrow as its electrons' and holes', whose masses depend strongly on the functional and the U, and whose real carriers often hop as small polarons."}}, "run_times": {"this_property": ["r²SCAN+U single point with band energies, 5 runs (20 atoms, 150 k-points, spin-polarised): from 46 s (bands at 263 k-points) to 3.3 min (bands at 320 k-points) on 16 vCPUs, summing to 9.0 min.", "BoltzTraP2, band interpolation and Boltzmann transport (20 atoms, 8 bands, 613 irreducible k-points): 8 s on 4 vCPUs (Intel Xeon).", "Together these used 2.4 vCPU-hours."]}}